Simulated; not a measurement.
{"formula": "Ag2InF5", "space_group": "Cmcm", "property": "band gap", "method": {"name": "HSE06, without phonons or spin–orbit coupling, but for the values that name the coupling", "program": "dft", "known_error": "In our tests on 80 compounds of Cu or Ag, HSE06 missed the measured gap by 0.35 eV on average, and was usually too narrow."}, "notes": ["Coordinates of k are in the reciprocal axes of the conventional cell."], "caution": "The crystal's structure or ground state is in some doubt; see the notes after the results.", "structure": {"cell": {"a": 4.228, "b": 12.565, "c": 10.418}, "sites": [["Ag", "8f", 0, 0.1264, 0.1054], ["In", "4c", 0, 0.827, 0.25], ["F", "4c", 0, 0.3081, 0.25], ["F", "8f", 0, 0.058, 0.6122], ["F", "8f", 0, 0.2901, 0.6091]], "relaxed_in": "r²SCAN", "starting_structure": "a calculated one from the Alexandria database"}, "values": {"band_gap_eV": 3.0, "gap_type": "indirect", "valence_top_at": "zone-boundary point k = (0.5, 0.5, 0)", "conduction_bottom_at": "Γ", "least_direct_gap_eV": 3.15, "least_direct_gap_at": "Γ", "band_gap_with_spin_orbit_eV": 2.96}, "ground_state": {"method": "r²SCAN", "program": "dft", "energy_above_hull_meV_per_atom": 59, "band_gap_eV": 1.57, "magnetic_order": "none"}, "notes_on_the_results": {"notes": ["The gap with spin–orbit coupling is HSE06's, less the 0.04 eV that the coupling takes from the gap in r²SCAN on this structure.", "The remaining notes are on the crystal's structure and ground state.", "The crystal lies 59 meV per atom above another structure of this formula, one from Alexandria in space group Pnma."]}, "run_times": {"this_property": ["HSE06 single point with band energies (16 atoms, 48 k-points, bands at 1 k-point): 35 s on 16 vCPUs (AMD EPYC).", "r²SCAN+SOC single point with band energies (16 atoms, 48 k-points, with a search for the band edges over many further k-points): 22 s on 16 vCPUs (AMD EPYC).", "Together these used 15 vCPU-minutes.", "Of these, the runs added for a study of the band edges with spin–orbit coupling (methods run: r²SCAN+SOC) used 5.9 vCPU-minutes.", "A calculation may also rest on runs that weren't added for it."]}}